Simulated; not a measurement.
{"formula": "Bi2(SO4)3", "space_group": "P2_1/c", "property": "Bader charges", "method": {"name": "r²SCAN, with Bader's analysis of the density", "program": "our DFT code", "known_error": "In our tests on over 100 crystals, our DFT code's and VASP's mean charges of an element differed by 0.01 e in the median, and by about 0.3 e at most, in perchlorates, where our DFT code's match a calculation with all the electrons."}, "notes": ["A Bader charge is not an oxidation state: in a salt it's usually smaller, and in an alloy it also counts how the atoms share the space.", "Our own script averages the atoms' charges, and gives any maximum of the density on a bond between two like atoms of a non-metal or metalloid to those atoms.", "The values leave out spin–orbit coupling.", "The remaining notes are on the crystal's structure and ground state.", "With spin–orbit coupling a gap in r²SCAN is usually too narrow, so it needn't be nearer the real one than the gap without."], "caution": "The crystal's structure or ground state is in some doubt; see the notes after the results.", "values": {"mean_charges_e": {"Bi": 2.23, "S": 4.09, "O": -1.39}, "mean_basin_volumes_Å3": {"Bi": 18.2, "S": 3.5, "O": 16.8}}, "structure": {"cell": {"a": 8.814, "b": 9.433, "c": 14.483, "beta": 121.83}, "sites": [["Bi", "4e", 0.155, 0.0406, 0.3829], ["Bi", "4e", 0.3519, 0.0274, 0.1176], ["S", "4e", 0.0527, 0.7596, 0.5083], ["S", "4e", 0.2457, 0.1057, 0.8389], ["S", "4e", 0.4763, 0.6352, 0.8696], ["O", "4e", 0.0229, 0.6201, 0.9352], ["O", "4e", 0.0279, 0.6919, 0.0972], ["O", "4e", 0.0751, 0.1459, 0.0549], ["O", "4e", 0.1032, -0.0023, 0.7914], ["O", "4e", 0.1712, 0.2519, 0.2996], ["O", "4e", 0.2366, 0.7052, 0.5575], ["O", "4e", 0.4016, 0.6406, 0.9394], ["O", "4e", 0.3389, 0.0997, 0.959], ["O", "4e", 0.3771, 0.078, 0.8063], ["O", "4e", 0.3319, 0.095, 0.5663], ["O", "4e", 0.3731, -0.0249, 0.2843], ["O", "4e", 0.4594, 0.7721, 0.8155]], "relaxed_in": "r²SCAN", "starting_structure": "a calculated one from the Materials Project"}, "ground_state": {"method": "r²SCAN", "program": "our DFT code", "energy_above_hull_meV_per_atom": 20, "magnetic_order": "none"}, "notes_on_the_results": {"notes": ["The basins leave out 3% of the cell, where the density is under 0.001 electrons per bohr³.", "The remaining notes are on the crystal's structure and ground state.", "The crystal's relaxation moved far from the starting structure.", "The crystal lies 20 meV per atom above another structure of this formula, one from the Materials Project in space group C2/c.", "The ground state's band edges weren't searched for again with spin–orbit coupling, so its gap with that may be too wide.", "Without spin–orbit coupling, a wide gap in r²SCAN of an oxide of Bi is typically within about 10% of the measured edge of absorption."]}, "run_times": {"this_property": ["Our DFT code, r²SCAN single point with Bader charges (68 atoms, 36 k-points): 60 s on 16 vCPUs (Intel Xeon)."]}}